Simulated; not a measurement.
{"formula": "Co4Ni2Rh3", "space_group": "C2/m", "property": "electric field gradients and quadrupole couplings", "method": {"name": "r²SCAN", "program": "our DFT code", "known_error": "In our tests on 74 crystals, none a known magnet or with a U, 83 quadrupole couplings lay typically 10% from the measured ones, but small ones can be far off, and in four salts with nearly degenerate d orbitals Fe's Mössbauer splittings were mostly 1.6 to 3 times too large."}, "notes": ["The gradients are for atoms at rest. Vzz is the tensor's principal value of largest size. A coupling is the size of eQVzz/h, for the isotope's tabulated quadrupole moment Q (Stone, IAEA, INDC(NDS)-0833, 2021). A site's number counts its element's sites in the structure's order.", "The gradient at Ni is less sure than the known error says. In our repeats of gradients over 0.3 × 10²¹ V/m² that passed our other checks, our DFT code's and VASP's sizes differed by over a quarter at 17 of 48 sites of Ni and 12 of 44 of Ir, against 4% of all others.", "The gradients are those of the magnetic state, whose order, uneven filling of the orbitals or slight distortion can give a site a gradient or an asymmetry that the structure's symmetry forbids. Where it makes a site's atoms differ, the largest is given. An NQR line leaves out the hyperfine field of that order, which would split it.", "The remaining notes are on the crystal's structure and ground state.", "r²SCAN puts the magnetic metals Cr, Fe and Co too low in energy beside many of their compounds, so one that has been made can seem unstable, most of all where that element is among its competing phases.", "r²SCAN can give a metal moments that are too large, or that the real one lacks, and can choose the wrong order."], "caution": "Some of these results are doubtful; see the notes after them.", "values": {"sites": {"Co1": {"Vzz_1e21_V_per_m2": 2.09, "asymmetry": 0.16, "Vzz_axis": "at 60° to its shortest bond (to Co)", "isotope": "59Co", "quadrupole_coupling_size_MHz": 21.3, "highest_NQR_line_MHz": 4.54}, "Co2": {"Vzz_1e21_V_per_m2": -1.44, "asymmetry": 0.75, "Vzz_axis": "along b", "isotope": "59Co", "quadrupole_coupling_size_MHz": 14.6, "highest_NQR_line_MHz": 2.94}, "Ni": {"Vzz_1e21_V_per_m2": -0.77, "asymmetry": 0.2, "isotope": "61Ni", "quadrupole_coupling_size_MHz": 3.02, "highest_NQR_line_MHz": 1.52}, "Rh1": {"Vzz_1e21_V_per_m2": -2.36, "asymmetry": 0.19}, "Rh2": {"Vzz_1e21_V_per_m2": -1.19, "asymmetry": 0.14}}}, "structure": {"cell": {"a": 10.545, "b": 3.673, "c": 5.85, "beta": 107.99}, "sites": [["Co", "4i", 0.1142, 0, 0.6648], ["Co", "4i", 0.3233, 0, 0.9933], ["Ni", "4i", 0.2264, 0, 0.3326], ["Rh", "2a", 0, 0, 0], ["Rh", "4i", 0.4425, 0, 0.6658]], "relaxed_in": "r²SCAN", "starting_structure": "a calculated one from the Alexandria database"}, "ground_state": {"method": "r²SCAN", "program": "our DFT code", "energy_above_hull_meV_per_atom": 54, "magnetic_order": "ferromagnetic"}, "notes_on_the_results": {"notes": ["By Löwdin's projections, Co1's d orbitals hold 7.65 electrons, and dxy + dx²−y² − (dxz + dyz)/2 − dz² is +0.07, with z along the axis of Vzz; Co2's d orbitals hold 7.67 electrons, and dxy + dx²−y² − (dxz + dyz)/2 − dz² is −0.05, with z along the axis of Vzz. These counts move charge from anions to cations, so they compare only between sites with like neighbours, and to about 0.03 electron. A positive imbalance makes Vzz more positive, but uneven p orbitals, which aren't counted, often outweigh it.", "At Ni, Rh1 and Rh2, a coarser mesh of k-points may change the gradient by up to a quarter, or by 0.04 × 10²¹ V/m² where it is small.", "The remaining notes are on the crystal's structure and ground state.", "The ground state leaves out spin–orbit coupling, which is strong on Rh, and can change or remove the moments, and with them the order and any gap."]}, "run_times": {"this_property": ["Our DFT code, r²SCAN single point with electric field gradients, 2 runs (9 atoms, spin-polarised): 2.8 min (1,760 k-points) and 7.2 min (4,200 k-points) on 16 vCPUs.", "Our DFT code, r²SCAN single point (9 atoms, 784 k-points, spin-polarised): 90 s on 16 vCPUs (AMD EPYC).", "Together these used 3.1 vCPU-hours."]}}